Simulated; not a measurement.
{"formula": "BaLa(BO3)2", "space_group": "R-3", "property": "electric field gradients and quadrupole couplings", "method": {"name": "r²SCAN", "program": "dft", "known_error": "In our tests on 74 crystals, none a known magnet or with a U, 83 quadrupole couplings lay typically 10% from the measured ones, but small ones can be far off, and in four salts with nearly degenerate d orbitals Fe's Mössbauer splittings were mostly 1.6 to 3 times too large."}, "notes": ["The gradients are for atoms at rest. Vzz is the tensor's principal value of largest size. A coupling is the size of eQVzz/h, for the isotope's tabulated quadrupole moment Q (Stone, IAEA, INDC(NDS)-0833, 2021).", "The gradients are those of the magnetic state, whose order, uneven filling of the orbitals or slight distortion can give a site a gradient or an asymmetry that the structure's symmetry forbids. Where it makes a site's atoms differ, the largest is given. An NQR line leaves out the hyperfine field of that order, which would split it.", "The remaining notes are on the crystal's structure and ground state.", "r²SCAN can give a metal moments that are too large, or that the real one lacks, and can choose the wrong order."], "caution": "Some of these results are doubtful; see the notes after them.", "structure": {"cell": {"a": 5.339, "c": 19.024}, "sites": [["Ba", "3a", 0, 0, 0], ["La", "3b", 0, 0, 0.5], ["B", "6c", 0, 0, 0.2446], ["O", "18f", 0.0327, 0.2712, 0.2449]], "relaxed_in": "r²SCAN", "starting_structure": "a calculated one from the Alexandria database"}, "values": {"sites": {"Ba": {"Vzz_1e21_V_per_m2": -3.71, "asymmetry": 0.0, "isotope": "137Ba", "quadrupole_coupling_size_MHz": 21.2, "highest_NQR_line_MHz": 10.6}, "La": {"Vzz_1e21_V_per_m2": -7.52, "asymmetry": 0.0, "isotope": "139La", "quadrupole_coupling_size_MHz": 37.4, "highest_NQR_line_MHz": 8.02}, "B": {"Vzz_1e21_V_per_m2": 2.66, "asymmetry": 0.0, "Vzz_axis": "along c", "isotope": "11B", "quadrupole_coupling_size_MHz": 2.61, "highest_NQR_line_MHz": 1.31}, "O": {"Vzz_1e21_V_per_m2": 2.42, "asymmetry": 0.8, "isotope": "17O", "quadrupole_coupling_size_MHz": 1.5, "highest_NQR_line_MHz": 0.411}}}, "ground_state": {"method": "r²SCAN", "program": "dft", "energy_above_hull_meV_per_atom": 126, "magnetic_order": "ferromagnetic", "kind_of_order_is_decided_in_this_method": false}, "notes_on_the_results": {"notes": ["By Löwdin's projections, B's p orbital along the axis of Vzz holds 0.54 electrons, and the two across it 0.64 each on average. These counts move charge from anions to cations, so they compare only between sites with like neighbours, and to about 0.03 electron. In our tests an imbalance of under 0.2 electron followed the gradient poorly.", "At Ba, La and O, a coarser mesh of k-points may change the gradient by up to a quarter, or by 0.04 × 10²¹ V/m² where it is small.", "The remaining notes are on the crystal's structure and ground state.", "The magnetic order is undecided, since a rougher run with opposed spins, which are slight within the atomic spheres, ended near or below parallel spins and wasn't followed up.", "The crystal's carriers and moments are those of holes in its anions' p bands. A functional without exact exchange spreads such holes too far, and so can a hybrid on the same symmetric structure. A real crystal would probably trap them, on single anions or in bonds between two, and not be a magnetic metal."]}, "run_times": {"this_property": ["r²SCAN single point with electric field gradients, 2 runs (10 atoms, spin-polarised): 41 s (1,568 k-points) and 61 s (2,560 k-points) on 16 vCPUs (AMD EPYC).", "r²SCAN single point (10 atoms, 675 k-points, spin-polarised): 26 s on 16 vCPUs (AMD EPYC).", "Together these used 34 vCPU-minutes."]}}